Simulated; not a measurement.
{"material": "amorphous Y₀.₉Ta₀.₁O₁.₆ on GaN", "family": "amorphous insulators on GaN and silicon carbide", "design": {"channel": "GaN", "host": "Y", "guest": "Ta", "share": 0.1, "nitrogen": 0}, "what": "one cell of amorphous Y₀.₉Ta₀.₁O₁.₆", "formula": "Ta4Y34O61", "method": "Quenched from the melt with the learned potential PET-MAD, which also gave the vibrations, and relaxed with its cell in r²SCAN (our DFT code). The gap with vibrations is from one snapshot, so its difference from the gap at rest is noisy. A gap is at Γ. It passes over one filled level for every 20 anions, and up to as many empty ones that are spread over fewer than ten atoms. The optical permittivity is from r²SCAN in VASP.", "check_against_measurements": {"summary": "Barriers for holes were compared with 18 photoemission values from three groups, mostly of simple oxides on GaN. A change of insulator within one group's values was 0.63 eV off, against 1.03 eV for predicting no change, but among the metal oxides alone it was hardly better than predicting no change. Barriers for electrons failed the same check (1.6 eV off, no better than no change), and oxynitrides, the interface's own dipole and the other properties are unchecked.", "properties": {"barrier for holes": {"bar": "missed, with an error in a change of 0.63 eV, where 0.5 was allowed and predicting no change gives 1.03", "least_change_taken_as_resolved": "0.65 eV"}}, "failed": {"barrier for electrons": "an error in a change of 1.63 eV, against a bar of 0.50 and 1.60 for predicting no change"}}, "known_limit": "Against 12 measured cases on GaN and SiC, ten of this method's conduction edges were within about 0.8 eV, as often high as low. MgO's was about 3 eV too low, and that of an oxide of Al and Ti 1.5 eV too high. So a change in the barrier for electrons between insulators was no better than predicting none.", "caveats": ["By our own rule, a cell is partly crystallised if its cations' strongest Bragg peak is over half a perfect crystal's. Glassy ones have 0.15 to 0.4 of it, and some lie between.", "The hybrid's gaps of these glasses can miss those of real films by about 2 eV either way. Silica's is 9.9 eV against a measured 8.9 (Afanas'ev and Stesmans, 2000), and MgO's barriers on GaN are 2.3 eV for holes and 0.1 for electrons, against a measured 1.2 and 2.8 (Supardan and colleagues, 2019)."], "quench_ps": 13.8, "partly_crystallised": false, "density_g_cm3": 5.279, "optical_permittivity_zz": 3.822, "gap_ev": {"r2scan": 4.237, "hse06": 5.235, "dielectric_dependent_pbe0": 6.085, "dielectric_dependent_pbe0_with_vibrations": 5.834}, "cations": {"Ta": {"anions_around": 5.75, "median_bond_angstrom": 1.967}, "Y": {"anions_around": 6.559, "median_bond_angstrom": 2.316}}, "largest_force_left_ev_angstrom": 0.047, "structure_from_learned_potential": {"lattice_angstrom": [[11.502, 0.0, 0.0], [0.0, 11.502, 0.0], [0.0, 0.0, 11.502]], "sites_fractional": [["Y", 0.0777, 0.4975, 0.854], ["Y", 0.5291, 0.7257, 0.9255], ["O", 0.6686, 0.9668, 0.4917], ["Ta", 0.7845, 0.2445, 0.1196], ["Y", 0.9262, 0.758, 0.3282], ["O", 0.6803, 0.4033, 0.7552], ["Y", 0.1868, 0.8662, 0.3606], ["Y", 0.0435, 0.2396, 0.0136], ["O", 0.3542, 0.7766, 0.3071], ["O", 0.0752, 0.3462, 0.1716], ["Y", 0.2237, 0.6838, 0.1354], ["O", 0.4195, 0.3762, 0.7382], ["O", 0.5756, 0.9168, 0.0], ["Y", 0.9928, 0.9714, 0.1453], ["O", 0.6998, 0.6154, 0.6382], ["O", 0.6119, 0.8306, 0.7863], ["O", 0.6769, 0.1186, 0.1319], ["Y", 0.9761, 0.5083, 0.1773], ["O", 0.2493, 0.5588, 0.5012], ["O", 0.1182, 0.8566, 0.9425], ["Y", 0.6961, 0.0156, 0.2976], ["Y", 0.2637, 0.0171, 0.6363], ["Y", 0.7294, 0.1287, 0.5688], ["O", 0.064, 0.159, 0.8087], ["O", 0.7626, 0.7528, 0.9896], ["O", 0.1287, 0.8819, 0.68], ["O", 0.8781, 0.2583, 0.5752], ["O", 0.2423, 0.2049, 0.6419], ["Y", 0.2608, 0.3864, 0.2212], ["O", 0.3559, 0.5512, 0.1819], ["Y", 0.2821, 0.2756, 0.8254], ["O", 0.566, 0.5109, 0.3051], ["Ta", 0.2454, 0.9556, 0.0131], ["O", 0.1933, 0.8891, 0.1638], ["Ta", 0.0885, 0.5409, 0.451], ["Y", 0.8198, 0.4646, 0.6363], ["Y", 0.8836, 0.3265, 0.3921], ["Y", 0.0464, 0.2835, 0.6643], ["O", 0.018, 0.7107, 0.1538], ["Y", 0.766, 0.4434, 0.9201], ["O", 0.1785, 0.4122, 0.7187], ["O", 0.1726, 0.6238, 0.9682], ["Y", 0.4593, 0.8781, 0.1686], ["Y", 0.5011, 0.1748, 0.0731], ["Y", 0.5614, 0.3457, 0.4194], ["Y", 0.7426, 0.9317, 0.8887], ["O", 0.6636, 0.0821, 0.7716], ["O", 0.4501, 0.1728, 0.8849], ["O", 0.4446, 0.9689, 0.64], ["O", 0.1739, 0.3548, 0.9517], ["O", 0.4039, 0.6713, 0.7892], ["O", 0.938, 0.5301, 0.363], ["O", 0.0121, 0.9279, 0.3268], ["O", 0.4149, 0.3257, 0.1251], ["O", 0.4871, 0.4842, 0.5338], ["O", 0.1295, 0.0728, 0.0327], ["Y", 0.6885, 0.61, 0.423], ["Y", 0.4752, 0.9137, 0.4521], ["O", 0.9891, 0.5626, 0.5871], ["O", 0.5565, 0.6942, 0.1136], ["Y", 0.6929, 0.8116, 0.6148], ["O", 0.1498, 0.5494, 0.2827], ["O", 0.8558, 0.2757, 0.9767], ["O", 0.7425, 0.189, 0.3779], ["O", 0.506, 0.0242, 0.2909], ["Y", 0.4049, 0.5996, 0.3827], ["O", 0.3453, 0.8017, 0.0096], ["O", 0.0869, 0.3733, 0.4755], ["O", 0.7386, 0.4287, 0.4646], ["O", 0.3716, 0.0345, 0.081], ["O", 0.827, 0.7494, 0.4879], ["O", 0.78, 0.6448, 0.2366], ["O", 0.2893, 0.9739, 0.4605], ["O", 0.9156, 0.1466, 0.1589], ["O", 0.9217, 0.5383, 0.9896], ["O", 0.6194, 0.834, 0.271], ["O", 0.9284, 0.4043, 0.7801], ["Y", 0.5256, 0.4877, 0.1155], ["Y", 0.5679, 0.2565, 0.7567], ["O", 0.8198, 0.8832, 0.1955], ["O", 0.0802, 0.7249, 0.4468], ["O", 0.292, 0.9728, 0.8459], ["O", 0.5752, 0.2293, 0.5715], ["Y", 0.025, 0.9764, 0.8172], ["O", 0.0398, 0.6837, 0.7928], ["Y", 0.5285, 0.5417, 0.712], ["Y", 0.9645, 0.729, 0.9699], ["Y", 0.986, 0.7551, 0.6228], ["Ta", 0.7088, 0.7595, 0.1495], ["O", 0.5431, 0.7307, 0.4843], ["O", 0.9121, 0.9408, 0.9666], ["O", 0.5925, 0.5455, 0.9284], ["O", 0.6487, 0.3339, 0.0487], ["Y", 0.3077, 0.3846, 0.5664], ["O", 0.8624, 0.8864, 0.7227], ["O", 0.8222, 0.3739, 0.2123], ["Y", 0.4891, 0.987, 0.8191], ["Y", 0.2318, 0.7461, 0.8287], ["O", 0.3624, 0.3598, 0.3811]]}, "structure_after_r2scan": {"lattice_angstrom": [[11.53, 0.331, 0.116], [0.331, 11.494, 0.029], [0.116, 0.029, 11.219]], "sites_fractional": [["Y", 0.0685, 0.5008, 0.8441], ["Y", 0.5369, 0.7329, 0.9292], ["O", 0.677, 0.9787, 0.4882], ["Ta", 0.764, 0.2375, 0.1285], ["Y", 0.9214, 0.7633, 0.329], ["O", 0.6928, 0.3987, 0.7625], ["Y", 0.1772, 0.8753, 0.3739], ["Y", 0.0286, 0.2468, 0.0489], ["O", 0.3554, 0.7959, 0.3282], ["O", 0.0746, 0.3364, 0.2086], ["Y", 0.2146, 0.682, 0.1299], ["O", 0.4373, 0.386, 0.7462], ["O", 0.5475, 0.926, 0.0078], ["Y", 0.981, 0.9701, 0.1464], ["O", 0.7083, 0.6083, 0.639], ["O", 0.6211, 0.847, 0.7963], ["O", 0.6849, 0.095, 0.093], ["Y", 0.9759, 0.5135, 0.1775], ["O", 0.2585, 0.5604, 0.4884], ["O", 0.1137, 0.8469, 0.9452], ["Y", 0.6865, 0.0219, 0.2931], ["Y", 0.2476, 0.0271, 0.646], ["Y", 0.7736, 0.0956, 0.6013], ["O", 0.0676, 0.1054, 0.71], ["O", 0.7444, 0.7619, 0.9987], ["O", 0.1378, 0.8574, 0.6759], ["O", 0.9027, 0.2493, 0.5487], ["O", 0.2717, 0.2148, 0.6709], ["Y", 0.2644, 0.3842, 0.2471], ["O", 0.3529, 0.5577, 0.2033], ["Y", 0.3017, 0.3013, 0.8471], ["O", 0.5728, 0.5123, 0.3021], ["Ta", 0.2291, 0.9547, 0.0091], ["O", 0.1803, 0.8935, 0.1707], ["Ta", 0.0964, 0.5359, 0.4493], ["Y", 0.8272, 0.4443, 0.6302], ["Y", 0.8985, 0.3156, 0.3613], ["Y", 0.0697, 0.2825, 0.6526], ["O", 0.0119, 0.7129, 0.1522], ["Y", 0.7733, 0.4341, 0.9316], ["O", 0.1948, 0.4248, 0.7211], ["O", 0.1831, 0.6093, 0.9605], ["Y", 0.4392, 0.8858, 0.1698], ["Y", 0.4863, 0.1647, 0.0886], ["Y", 0.5816, 0.3389, 0.4181], ["Y", 0.722, 0.9615, 0.929], ["O", 0.68, 0.0831, 0.7781], ["O", 0.4585, 0.1715, 0.8879], ["O", 0.4411, 0.9722, 0.6347], ["O", 0.1426, 0.3429, 0.9451], ["O", 0.4183, 0.6825, 0.7899], ["O", 0.9436, 0.51, 0.371], ["O", 0.9966, 0.9308, 0.3364], ["O", 0.39, 0.3315, 0.1036], ["O", 0.4994, 0.4908, 0.535], ["O", 0.1, 0.0694, 0.0118], ["Y", 0.6944, 0.601, 0.4292], ["Y", 0.4658, 0.9248, 0.4494], ["O", 1.0, 0.5516, 0.5936], ["O", 0.5469, 0.6999, 0.1257], ["Y", 0.6856, 0.8134, 0.6134], ["O", 0.142, 0.5487, 0.2739], ["O", 0.8472, 0.2523, 0.978], ["O", 0.7158, 0.2204, 0.3038], ["O", 0.4989, 0.0509, 0.2694], ["Y", 0.4175, 0.6139, 0.3889], ["O", 0.3374, 0.8008, 0.0165], ["O", 0.1331, 0.371, 0.4734], ["O", 0.75, 0.4193, 0.4542], ["O", 0.3405, 0.045, 0.0799], ["O", 0.8242, 0.741, 0.4896], ["O", 0.7818, 0.6463, 0.2443], ["O", 0.2767, 0.9925, 0.4611], ["O", 0.9099, 0.1459, 0.1869], ["O", 0.918, 0.5402, 0.9867], ["O", 0.6034, 0.85, 0.2768], ["O", 0.9384, 0.3863, 0.776], ["Y", 0.5148, 0.4891, 0.1173], ["Y", 0.5837, 0.2547, 0.7577], ["O", 0.8081, 0.8826, 0.1981], ["O", 0.0769, 0.7193, 0.4419], ["O", 0.2883, 0.963, 0.8435], ["O", 0.6271, 0.2248, 0.5741], ["Y", 0.0126, 0.9597, 0.8012], ["O", 0.0182, 0.6915, 0.7972], ["Y", 0.5414, 0.5419, 0.718], ["Y", 0.9462, 0.7341, 0.9713], ["Y", 0.9821, 0.7494, 0.6177], ["Ta", 0.6956, 0.7601, 0.1624], ["O", 0.5493, 0.7409, 0.4898], ["O", 0.9013, 0.933, 0.965], ["O", 0.6, 0.5473, 0.9371], ["O", 0.6322, 0.3282, 0.0656], ["Y", 0.3261, 0.3895, 0.571], ["O", 0.8652, 0.9112, 0.6839], ["O", 0.838, 0.3814, 0.1751], ["Y", 0.4801, 0.9912, 0.8153], ["Y", 0.2352, 0.7413, 0.8233], ["O", 0.3883, 0.3395, 0.3862]]}, "run_times": ["r²SCAN and HSE06 on the channel's crystal in our DFT code (4 atoms): 11 s on 16 vCPUs (Intel Xeon).", "melt, quench and vibrations of the glass with PET-MAD, 6 runs (99 atoms): 1,136 to 1,350 s each on 4 vCPUs (AMD EPYC, Intel Xeon).", "r²SCAN relaxation of the glass in our DFT code, 6 runs (99 atoms): 85 to 481 s each on 16 vCPUs (AMD EPYC, Intel Xeon).", "levels of the glass in our DFT code, once with HSE06 and twice with dielectric-dependent PBE0, 6 runs (99 atoms): 173 to 335 s each on 16 vCPUs (AMD EPYC).", "melt and quench of the insulator on the channel with PET-MAD, 10 runs (281 atoms): 1,402 to 5,610 s each on 16 vCPUs (AMD EPYC).", "r²SCAN relaxation of the stack in our DFT code, 10 runs (371 atoms): 332 to 709 s each on 16 vCPUs (AMD EPYC, Intel Xeon)."]}